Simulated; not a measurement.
{"formula": "La2Fe2Si2B", "space_group": "C2/m", "property": "magnetic moments under pressure", "method": {"name": "r²SCAN, from cells of slightly less and more volume with the shape and atoms relaxed, at 0 K", "program": "dft", "known_error": "In our tests of r²SCAN on three strongly magnetic metals, the net moment's fall with pressure was within 12% of the measured one in two of them, but three times too small in YFe₂, and in 29 crystals whose d ln m/d ln V was 1 or more, another meta-GGA found no magnetic order in half, and typically differed by a factor of two in the rest."}, "notes": ["The remaining notes are on the crystal's structure and ground state.", "r²SCAN puts the magnetic metals Cr, Fe and Co too low in energy beside many of their compounds, so one that has been made can seem unstable, most of all where that element is among its competing phases.", "r²SCAN can give a metal moments that are too large, or that the real one lacks, and can choose the wrong order."], "values": {"log_moment_slope_with_log_volume": 2.83, "hydrostatic_bulk_modulus_GPa": 68.4}, "structure": {"cell": {"a": 11.217, "b": 4.155, "c": 7.269, "beta": 129.72}, "sites": [["La", "4i", 0.4425, 0, 0.6969], ["Fe", "4i", 0.1999, 0, 0.0883], ["Si", "4i", 0.1912, 0, 0.7624], ["B", "2a", 0, 0, 0]], "relaxed_in": "r²SCAN", "starting_structure": "a guess, made by putting other elements into a structure that a learned potential had relaxed, and scaling its cell"}, "ground_state": {"method": "r²SCAN", "program": "dft", "energy_above_hull_meV_per_atom": 101, "magnetic_order": "antiferromagnetic"}, "notes_on_the_results": {"notes": ["With 2% less and more volume (steps of 0.02 in ln V), and the shape and atoms relaxed, in the same magnetic order, the pressure changes by +1.39 and −1.35 GPa, which is a bulk modulus of 68.4 GPa. Each 1% of volume changes a by 0.28%, b by 0.18% and c by 0.19%, and the angles too.", "The integral of the spin density's size, which is 0.56 μB per atom, changes by −5.84% when squeezed and by +5.46% when stretched, so d ln m/d ln V is 2.83."]}, "run_times": {"this_property": ["r²SCAN relaxation in a fixed cell, 7 runs (7 atoms, 672 k-points, spin-polarised): from 29 s (2 steps) to 64 s (4 steps) on 16 vCPUs (AMD EPYC), summing to 6.1 min."]}}